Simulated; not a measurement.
{"subject": "α-Ga₂O₃ with Al on 3.12% of the Ga sites (1.3×10²¹ cm⁻³)", "series": ["Dopants on 3.12% of the Ga sites of α-Ga₂O₃ (1.3×10²¹ cm⁻³)", "Al on Ga in α-Ga₂O₃"], "host": {"name": "α-Ga₂O₃", "space_group": "R-3c", "conventional_vectors_ang": {"a": [4.986, 0.0, 0.0], "b": [-2.493, 4.318, 0.0], "c": [0.0, 0.0, 13.444]}, "about": "Its lattice was relaxed beforehand in our DFT code, with r²SCAN.", "conduction_edge_at": "Γ", "valence_edge_at": "0.45 of the way from Γ to X"}, "cell": {"about": "One neutral dopant in a periodic cell with the undoped lattice, so the dopants form an ordered array, all of them substitutional, with no pairs, clusters or compensating defects. It doesn't show whether so much can be dissolved, or how much of it would be active in a real sample. In particular, one neutral dopant can't form a negative DX centre by taking another's electron.", "formula": "Ga31O48Al", "nearest_dopants_apart_ang": 10.0, "vectors_ang": [[4.986, 8.635, 0.0], [4.986, -8.635, 0.0], [-4.986, -2.878, -8.962]]}, "structure": {"method": "r²SCAN in VASP 6.6.1 (our patched build), on a k-mesh of 3×3×3, through Γ, with our own optimiser. PBEsol first relaxed 6 starts with no symmetry in a cell of 80 atoms: the dopant on its site, with its neighbours moved out or in, with a bond broken in either of two ways, and shaken. r²SCAN then relaxed the lowest few there, each with the symmetry that it nearly had, and the best once more with no symmetry and a bond stretched. A form with less symmetry is taken only if it's lower by about 0.03 eV. In r²SCAN, a dopant whose valence differs from the replaced atom's began with a moment, and unless one is given lost it, or was lower without it. A hybrid's own relaxation, which wasn't run, might trap a carrier that this leaves free.", "site": "Ga site, beside 6 O", "point_group": "3", "keeps_the_site's_symmetry": true, "dopant's_move_ang": 0.06, "bonds_ang": ["O 1.882", "O 1.882", "O 1.882", "O 1.988", "O 1.988", "O 1.988"], "the_replaced_atom's_bonds_ang": ["O 1.927", "O 1.927", "O 1.927", "O 2.071", "O 2.071", "O 2.071"], "atoms_near_the_dopant_ang": ["Al 0.000 0.000 0.000", "O -1.668 0.125 -0.862", "O 0.942 1.382 -0.862", "O 0.726 -1.507 -0.862", "O -0.753 -1.276 1.326", "O -0.728 1.290 1.326", "O 1.481 -0.015 1.326", "Ga 0.000 0.000 2.785", "Ga 2.480 1.430 0.528", "Ga -2.478 1.433 0.528", "Ga -0.002 -2.863 0.528", "Ga -2.478 -1.421 -1.693", "Ga 0.008 2.856 -1.693", "Ga 2.469 -1.435 -1.693", "O -1.514 -2.880 -0.885", "O -1.738 2.751 -0.885", "O 3.251 0.129 -0.885", "O 1.738 -0.129 -3.129", "O -0.757 1.570 -3.129", "O -0.981 -1.441 -3.129", "Ga -2.486 -1.436 2.176", "Ga -0.001 2.871 2.176", "Ga 2.486 -1.435 2.176", "Ga 2.490 1.431 -2.293", "Ga -2.484 1.441 -2.293", "Ga -0.005 -2.872 -2.293", "O -3.470 0.001 1.354", "O 1.736 3.004 1.354", "O 1.734 -3.006 1.354", "Ga 0.000 0.000 -3.949", "O 0.978 -1.443 3.595", "O 0.761 1.568 3.595", "O -1.739 -0.125 3.595"]}, "lattice_strain": {"method": "r²SCAN in VASP 6.6.1 (our patched build): the doped cell's stress, less the undoped cell's and corrected for the plane waves' cutoff and the forces left on its atoms, over the host's stiffness. This is the strain that would free the cell, to first order, averaged over the dopant's orientations. It includes the free carriers' own effect. The bands below are at the undoped lattice, and the gap's further change is the undoped host's under this strain, in r²SCAN.", "known_error": "Against measured lattices, for 17 dopants in Si, Ge, diamond, GaAs, GaSb and two oxides, the median error in the strain over the dopants' density was 0.25 Å³, or 9%, with every sign right, which passed our check. In those oxides, Nb's in SrTiO₃ was 1% too large, and Sn's in In₂O₃ 37% too small. It has no layered host.", "mean_linear_strain_percent": -0.132, "by_axis_percent": {"across c": -0.147, "along c": -0.104}, "linear_strain_over_the_dopants'_density_ang3": -1.02, "gap's_further_change_eV": 0.045}, "bands": {"method": "Each method is a self-consistent run in VASP 6.6.1 (our patched build) on the structure above, with a Gaussian smearing of 0.08 eV and no spin–orbit coupling. Our own script unfolds its orbitals by projecting them on the host's Bloch states. A doped cell's band edge is where most of the weight of the host's edge state has gone, so the dopant's own states may lie in the gap beyond it. Where the dopant splits degenerate states, an edge or valley is the mean of those that fold onto one k-point of the cell. Changes are from the same cell with no dopant, and an edge's own shift is against the mean potential at the cores of the host's atoms beyond the dopant's neighbours. A share on an atom is that of the weight within all the atoms' spheres. Carriers count as free where over half of their orbital (or 35%, if that gives a whole number of them) lies on the host's few states nearest the edge, or nearly all on its nearest dozen, and the edge itself holds some. Two filled orbitals that share one such state evenly count as one. The plane waves reach 430 eV, with the PAW files Al_GW, Ga_d_GW and O_GW. The array folds host states near the conduction edge onto each other, and the dopant's self-consistent potential mixes them. The scattering potential is the root-mean-square matrix element between those that first become nearly level, about 1.31 eV from the edge and 0.70 Å⁻¹ apart, times the cell's volume. Where a second band is nearly level at the same wavevector, the mean includes the element with it too, which may be zero by symmetry. In the Born approximation the rate of scattering between them goes as its square. It isn't a mobility, and says nothing of scattering between other states. It's left out where the dopant mixes them strongly with further levels.", "known_error": "For 11 isovalent dopants in tetrahedral hosts and In₂O₃, HSE06's change of gap, with the lattice free, always had the measured sign, and a median error of 0.02 eV, or 18% (15 to 34% in the meta-GGAs). It missed our check on the differences between one host's dopants. In our tests on F in ZnO and Al in Si, a cutoff of 620 eV with finer grids moved the meta-GGAs' change of gap, Fermi level and mass by at most 1%. For Al in 54 atoms of Si, a finer k-mesh moved HSE06's by 3%, 1% and under 1%. The array's shape matters. For 147 dopants in two shapes of cell, scaled to one concentration, r²SCAN's change of gap differed by a median of 0.012 eV (28% of it), and for one in ten by over 0.04 eV, or more than its own size. ", "HSE06, a screened hybrid": {"k_mesh": "2×2×2, shifted off Γ", "spin": "It was run without spin.", "outcome": "It gives no free carriers.", "undoped_gap_eV": 4.616, "gap_change_eV": 0.027, "conduction_edge": {"shift_eV": 0.037, "weight_kept_percent": 100, "on_the_dopant_percent": 0.7}, "valence_edge": {"shift_eV": 0.01, "weight_kept_percent": 98, "on_the_dopant_percent": 0.1}, "gap_between_the_cell's_filled_and_empty_bands_at_the_k_points_run_eV": 4.641, "conduction_band_at_the_level_that_one_electron_for_each_dopant_would_reach": {"slope_over_the_undoped_band's": 0.99, "with_only_the_seven_nearest_put_down_to_the_array": 0.99, "with_the_array's_own_slowing": 0.99, "weight_kept_percent": 99, "on_the_dopant_percent": 0.4, "on_the_replaced_atom_when_undoped_percent": 1.6}, "scattering_potential_for_electrons_eV_ang3": 27.0}, "r²SCAN, a meta-GGA": {"k_mesh": "3×3×3, through Γ", "spin": "It was run without spin.", "outcome": "It gives no free carriers.", "undoped_gap_eV": 3.513, "gap_change_eV": 0.031, "conduction_edge": {"shift_eV": 0.039, "weight_kept_percent": 100, "on_the_dopant_percent": 0.7}, "valence_edge": {"shift_eV": 0.008, "weight_kept_percent": 99, "on_the_dopant_percent": 0.1}, "gap_between_the_cell's_filled_and_empty_bands_at_the_k_points_run_eV": 3.542, "conduction_band_at_the_level_that_one_electron_for_each_dopant_would_reach": {"slope_over_the_undoped_band's": 0.99, "with_only_the_seven_nearest_put_down_to_the_array": 0.99, "with_the_array's_own_slowing": 0.98, "weight_kept_percent": 99, "on_the_dopant_percent": 0.4, "on_the_replaced_atom_when_undoped_percent": 1.6}, "scattering_potential_for_electrons_eV_ang3": 27.0}, "TASK, a meta-GGA made for band gaps": {"k_mesh": "3×3×3, through Γ", "spin": "It was run without spin.", "outcome": "It gives no free carriers.", "undoped_gap_eV": 4.579, "gap_change_eV": 0.034, "conduction_edge": {"shift_eV": 0.042, "weight_kept_percent": 100, "on_the_dopant_percent": 0.5}, "valence_edge": {"shift_eV": 0.008, "weight_kept_percent": 99, "on_the_dopant_percent": 0.1}, "gap_between_the_cell's_filled_and_empty_bands_at_the_k_points_run_eV": 4.611, "conduction_band_at_the_level_that_one_electron_for_each_dopant_would_reach": {"slope_over_the_undoped_band's": 0.99, "with_only_the_seven_nearest_put_down_to_the_array": 0.99, "with_the_array's_own_slowing": 0.98, "weight_kept_percent": 99, "on_the_dopant_percent": 0.3, "on_the_replaced_atom_when_undoped_percent": 1.7}, "scattering_potential_for_electrons_eV_ang3": 31.0}, "LAK, a meta-GGA made for gaps and bonding": {"k_mesh": "3×3×3, through Γ", "spin": "It was run without spin.", "outcome": "It gives no free carriers.", "undoped_gap_eV": 3.834, "gap_change_eV": 0.027, "conduction_edge": {"shift_eV": 0.036, "weight_kept_percent": 100, "on_the_dopant_percent": 0.7}, "valence_edge": {"shift_eV": 0.009, "weight_kept_percent": 98, "on_the_dopant_percent": 0.1}, "gap_between_the_cell's_filled_and_empty_bands_at_the_k_points_run_eV": 3.86, "conduction_band_at_the_level_that_one_electron_for_each_dopant_would_reach": {"slope_over_the_undoped_band's": 0.99, "with_only_the_seven_nearest_put_down_to_the_array": 0.99, "with_the_array's_own_slowing": 0.98, "weight_kept_percent": 99, "on_the_dopant_percent": 0.4, "on_the_replaced_atom_when_undoped_percent": 1.7}, "scattering_potential_for_electrons_eV_ang3": 27.0}, "agreement": "The methods agree on the number of free carriers. At the undoped lattice the gap widens in HSE06, r²SCAN, TASK and LAK."}, "run_times": ["PBEsol relaxation of a doped cell in VASP, 6 runs (80 atoms): 224 to 709 s each on 8 vCPUs (AMD EPYC).", "r²SCAN relaxation of a doped cell in VASP, 2 runs (80 atoms): 1,413 to 3,074 s each on 32 vCPUs (AMD EPYC).", "r²SCAN bands of the doped cell in VASP (80 atoms): 520 s on 32 vCPUs (AMD EPYC).", "r²SCAN bands of the undoped cell in VASP (80 atoms): 609 s on 32 vCPUs (AMD EPYC).", "TASK bands of the doped cell in VASP (80 atoms): 696 s on 32 vCPUs (AMD EPYC).", "TASK bands of the undoped cell in VASP (80 atoms): 518 s on 32 vCPUs (AMD EPYC).", "LAK bands of the doped cell in VASP (80 atoms): 625 s on 32 vCPUs (AMD EPYC).", "LAK bands of the undoped cell in VASP (80 atoms): 775 s on 32 vCPUs (Intel Xeon).", "HSE06 bands of the doped cell in VASP (80 atoms): 5,789 s on 32 vCPUs (AMD EPYC).", "HSE06 bands of the undoped cell in VASP (80 atoms): 6,828 s on 32 vCPUs (AMD EPYC).", "r²SCAN stress of the doped cell in VASP (80 atoms): 1,101 s on 16 vCPUs (AMD EPYC).", "r²SCAN stress of the undoped cell in VASP (80 atoms): 972 s on 16 vCPUs (AMD EPYC)."]}